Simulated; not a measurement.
{"formula": "Zr5W", "space_group": "Cm", "property": "orbital make-up of the electronic states", "method": {"name": "r²SCAN, with Löwdin's projections of the states", "program": "our DFT code", "known_error": "In our tests on 61 crystals, our DFT code and VASP agreed within 0.05 eV on a centre and 1 point on a share nine times in ten, but another choice of orbitals often changes a share by 10 to 60% of itself, and typically moves a centre by 0.1 eV, or by 0.3 for an early metal's d and 0.7 for a metal's p."}, "notes": ["Our DFT code projects the states on free atoms' orbitals, made orthogonal by Löwdin's method, and our own script averages over energy, so counts and shares are approximate.", "A shell's centre is the mean energy of the middle 80% of its filled states, over all its element's atoms, and its marks are the means around their 10% and 90% points. Its count includes its share of the bonds, so a formally empty shell has one too.", "Energies are from the Fermi level, and states are counted down to −17 eV. A shell may have gaps between its marks, so its centre is a mean and needn't be a level. Weight in a distant band can pull a mark far out, and the centre too.", "Densities of states are of both spins, and are converged to about 5%, except beside narrow peaks and in dips. Those at the Fermi level are averaged over about 0.1 eV, so beside a steep edge they take in its tail.", "The rest of the states lies in shells that aren't named, such as most elements' outer s, or in no orbital, as between the atoms. Most metals' empty p shells aren't projected on, so their neighbours' counts and shares take in part of that weight.", "These states are calculated without spin–orbit coupling, which would split W 5d."], "values": {"filled_shells": {"Zr 4d": {"electrons_per_atom": 3.1, "centre_eV": -1.45, "lower_mark_eV": -2.9, "upper_mark_eV": -0.3}, "W 5d": {"electrons_per_atom": 5.1, "centre_eV": -1.57, "lower_mark_eV": -2.9, "upper_mark_eV": -0.5}}, "states_at_the_fermi_level_per_eV_per_atom": 1.16, "mean_states_per_eV_per_atom_in_ranges_from_the_fermi_level": {"−1.5 to 0 eV": 1.4, "−0.3 to 0 eV": 1.11, "0 to 0.3 eV": 1.24, "0 to 1.5 eV": 0.99}, "shares_at_the_fermi_level_percent": {"Zr 4d": 77, "W 5d": 9, "the rest": 13}, "states_at_the_fermi_level_per_eV_per_atom_of_its_element": {"Zr 4d": 1.08, "W 5d": 0.63}}, "structure": {"cell": {"a": 11.155, "b": 3.433, "c": 7.306, "beta": 110.01}, "sites": [["Zr", "2a", 0, 0, 0], ["Zr", "2a", 0.0107, 0, 0.4389], ["Zr", "2a", 0.3062, 0, 0.1513], ["Zr", "2a", 0.324, 0, 0.6129], ["Zr", "2a", 0.6458, 0, 0.7929], ["W", "2a", 0.6676, 0, 0.308]], "relaxed_in": "r²SCAN", "starting_structure": "a calculated one from the Alexandria database"}, "ground_state": {"method": "r²SCAN", "program": "our DFT code", "energy_above_hull_meV_per_atom": 132, "magnetic_order": "none"}, "notes_on_the_results": {"notes": ["Within 1.5 eV of the Fermi level the density of states, per eV and atom and averaged over about 0.1 eV, is highest (2.07) at −1.10 eV. It stays above half of that from −1.38 to +0.72 eV. Within 1.5 eV of the Fermi level it is lowest (0.65) at +1.40 eV."]}, "run_times": {"this_property": ["Our DFT code, r²SCAN single point with density of states (6 atoms, 605 k-points, 4,000-point k-mesh for the density of states): 81 s on 16 vCPUs (Intel Xeon)."]}}